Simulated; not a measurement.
{"formula": "K2TcO2F4", "space_group": "C2/m", "property": "relaxed structure and formation energy", "method": {"name": "r²SCAN", "program": "dft", "known_error": "On oxides and halides in our tests, it missed measured formation enthalpies by 0.07 eV per atom and volumes by 1% on average. Its competing phases and elements may have used any of our builds. Put on one zero, their energies agreed within 0.13 meV per atom in nine of ten, but about one magnetic run in fifty ended in another state."}, "notes": ["A learned potential took the relaxation's first steps, and DFT finished it. No distortion of lower symmetry was looked for, except any that an order of spins or orbitals brings, so the crystal may be unstable against one.", "The hull is built from a list of measured and predicted phases of these elements, in the same method. Most of those were relaxed by a learned potential and then loosely by DFT, which in a few left the potential's cell as it was.", "In our tests the cohesive energies of 22 transition metals missed by 0.4 eV per atom on average, and a compound carries its elements' errors in proportion.", "The density takes Tc's mass number as 98.", "The formation energy is relative to bcc K, hcp Tc, O₂ molecules and F₂ molecules.", "Our list of phases has no other structure of this formula, so none was compared.", "Technetium has no stable isotope, so this crystal is radioactive.", "Its gap is called direct or indirect in the zone of the magnetic cell, which is twice as large as the crystal's primitive cell and folds its bands.", "r²SCAN can choose the wrong magnetic order, or give one to a crystal that really has none."], "caution": "Some of these results are doubtful; see the notes after them.", "structure": {"cell": {"a": 9.862, "b": 5.82, "c": 4.642, "beta": 91.85}, "sites": [["K", "4i", 0.3346, 0, 0.699], ["Tc", "2a", 0, 0, 0], ["O", "4i", 0.1421, 0, 0.2346], ["F", "8j", 0.0841, 0.2441, 0.7792]], "relaxed_in": "r²SCAN", "before_relaxation": {"source": "a calculated one from the Alexandria database", "space_group": "C2/m", "cell": {"a": 10.073, "b": 5.956, "c": 4.798, "beta": 92.94}, "sites": [["K", "4i", 0.3344, 0, 0.6948], ["Tc", "2a", 0, 0, 0], ["O", "4i", 0.14, 0, 0.2402], ["F", "8j", 0.0852, 0.2419, 0.7875]]}}, "values": {"formation_energy_eV_per_atom": -2.426, "energy_above_hull_meV_per_atom": 47, "cohesive_energy_eV_per_atom": 4.33, "band_gap_eV": 2.01, "gap_is_direct": false, "least_direct_gap_eV": 2.02, "density_g_per_cm3": 3.54, "volume_Å3_per_atom": 14.79, "magnetic_order": "antiferromagnetic", "kind_of_order_is_decided_in_this_method": true, "net_moment_μB_per_formula_unit": 0.0, "dimensions_of_bonding": 3, "is_polar": false, "nearest_neighbours_Å": {"Tc–O": 1.75, "Tc–F": 1.95, "K–F": 2.81}, "neighbours": {"K": "8 F at 2.81 to 2.93 Å and 4 O (1 at 2.83, 2 at 2.93 and 1 at 3.18 Å) [KF₈O₄ anticuboctahedron]", "Tc": "2 O at 1.75 Å (180° apart) and 4 F at 1.95 Å [TcO₂F₄ octahedron, angles 87 to 93°]", "O": "1 Tc at 1.75 Å and 4 K (1 at 2.83, 2 at 2.93 and 1 at 3.18 Å)", "F": "1 Tc at 1.95 Å and 4 K at 2.81 to 2.93 Å"}, "shortest_distances_of_other_pairs_Å": {"K–Tc": 3.6, "K–K": 3.8}, "lowest_mixture_of_other_formulas": [{"formula": "K2TcF6", "space_group": "P-3m1", "share_of_atoms": 0.6, "formation_energy_eV_per_atom": -2.863, "structure_is_from": "the Materials Project"}, {"formula": "KTcO4", "space_group": "I4_1/a", "share_of_atoms": 0.267, "formation_energy_eV_per_atom": -1.85, "structure_is_from": "the Materials Project"}, {"formula": "KF", "space_group": "Fm-3m", "share_of_atoms": 0.089, "formation_energy_eV_per_atom": -2.929, "structure_is_from": "the Materials Project"}, {"formula": "O2", "space_group": "C2/m", "share_of_atoms": 0.044, "formation_energy_eV_per_atom": -0.028, "structure_is_from": "the Materials Project"}], "energy_above_that_mixture_meV_per_atom": 47}, "notes_on_the_results": {"notes": ["Without a U, the gap in r²SCAN of a compound with moments on an open d shell can be several times too narrow."]}, "run_times": {"relaxation_and_ground_state": ["The learned potential PET-MAD, first guess at the structure, which DFT may not use (9 atoms): 19 s on 4 vCPUs (AMD EPYC).", "r²SCAN single point, 11 runs: from 4 s (9 atoms, 48 k-points, light settings) to 16 s (18 atoms, 24 k-points, spin-polarised, light settings) on 4 vCPUs (Intel Xeon), summing to 91 s.", "r²SCAN single point, 3 runs (spin-polarised): from 4 s (9 atoms, 288 k-points) to 17 s (18 atoms, 168 k-points) on 16 vCPUs, summing to 33 s.", "r²SCAN relaxation (9 atoms, 72 k-points, spin-polarised, 6 steps): 5 s on 16 vCPUs (AMD EPYC).", "r²SCAN single point with band energies, 2 runs (18 atoms, 168 k-points, spin-polarised): 33 s (bands at 61 k-points) and 44 s (bands at 101 k-points) on 16 vCPUs (Intel Xeon).", "Together these used 38 vCPU-minutes."]}}